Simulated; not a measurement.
{"formula": "CuAs2O6", "space_group": "C2/m", "property": "relaxed structure and formation energy", "method": {"name": "r²SCAN+U (U = 3 eV on Cu)", "program": "dft", "known_error": "On oxides, oxysalts and halides of mono- and divalent Cu in our tests, each left out of the fit of its elements' energies, it missed measured formation enthalpies by 0.02 eV per atom on average. Its competing phases and elements may have used one too. Put on one zero, their energies agreed within 0.13 meV per atom in nine of ten, but about one magnetic run in fifty ended in another state."}, "notes": ["A learned potential took the relaxation's first steps, and DFT finished it. No distortion of lower symmetry was looked for, except any that an order of spins or orbitals brings, so the crystal may be unstable against one.", "The hull is built from a list of measured and predicted phases of these elements, in the same method. Most of those were relaxed by a learned potential and then loosely by DFT, which in a few left the potential's cell as it was.", "The energies of the metals with a U, and of O₂, F₂ and Cl₂, each have a shift that is fitted to measured formation enthalpies.", "A label such as O1 counts that element's sites, in the structure's order.", "The formation energy is relative to Cu's fitted energy, black As (not its usual form) and O₂'s fitted energy.", "Its gap is called direct or indirect in the zone of the magnetic cell, which is twice as large as the crystal's primitive cell and folds its bands.", "In our tests on ten oxides and oxychlorides of divalent Cu, the gap in r²SCAN with a U missed measured ones by 0.4 eV on average, and was from 1.0 too narrow to 0.4 too wide.", "r²SCAN+U can choose the wrong magnetic order, or give one to a crystal that really has none.", "With a U, an order of the d orbitals can distort a crystal far more than it really does."], "caution": "Some of these results are doubtful; see the notes after them.", "structure": {"cell": {"a": 4.738, "b": 8.378, "c": 4.507, "beta": 94.78}, "sites": [["Cu", "2a", 0, 0, 0], ["As", "4h", 0, 0.3319, 0.5], ["O", "4i", 0.3474, 0, 0.2738], ["O", "8j", 0.1992, 0.182, 0.724]], "relaxed_in": "r²SCAN+U (U = 3 eV on Cu)", "before_relaxation": {"source": "a calculated one, made by putting other elements into a structure from the Materials Project or the Crystallography Open Database and relaxing it with the learned potential PET-OMat", "space_group": "P-31m", "cell": {"a": 4.864, "c": 4.546}, "sites": [["Cu", "1a", 0, 0, 0], ["As", "2d", "1/3", "2/3", 0.5], ["O", "6k", 0.3627, 0, 0.2736]]}}, "values": {"formation_energy_eV_per_atom": -1.267, "energy_above_hull_meV_per_atom": 0, "band_gap_eV": 2.02, "gap_is_direct": false, "least_direct_gap_eV": 2.05, "density_g_per_cm3": 5.76, "volume_Å3_per_atom": 9.9, "magnetic_order": "antiferromagnetic", "kind_of_order_is_decided_in_this_method": true, "net_moment_μB_per_formula_unit": 0.0, "dimensions_of_bonding": 3, "is_polar": false, "nearest_neighbours_Å": {"As–O": 1.82, "Cu–O": 1.97}, "neighbours": {"Cu": "6 O (2 at 1.97 and 4 at 2.23 Å, the nearest two 180° apart) [CuO₆ octahedron, uneven bonds, angles 86 to 94°]", "As": "6 O (4 at 1.82 and 2 at 1.85 Å) [AsO₆ octahedron, angles 81 to 94°]", "O1": "2 As at 1.85 Å and 1 Cu at 1.97 Å", "O2": "2 As at 1.82 Å (97° apart) and 1 Cu at 2.23 Å"}, "lowest_mixture_of_other_formulas": [{"formula": "Cu2As2O7", "space_group": "C2/c", "share_of_atoms": 0.611, "formation_energy_eV_per_atom": -1.21, "structure_is_from": "the Materials Project"}, {"formula": "As2O5", "space_group": "P2_12_12_1", "share_of_atoms": 0.389, "formation_energy_eV_per_atom": -1.315, "structure_is_from": "the Materials Project"}], "energy_above_that_mixture_meV_per_atom": -16}, "notes_on_the_results": {"notes": ["The crystal's relaxation began in space group P-31m with 9 atoms in the primitive cell, and didn't keep that symmetry.", "Learned potentials relaxed some other structures of this formula and put them higher, and DFT didn't calculate them, so one may still be lower.", "Occupations of the d shells' natural orbitals, out of 1 for each spin, with U = 3 eV on Cu: Cu, majority 1.00 × 3, 0.99 × 2 and minority 1.00 × 3, 0.99, 0.24.", "The electrons with a U may settle in several states, and this is the lowest that a search found in this cell. The orbitals with a U have less symmetry than the starting structure, and the atoms were free to follow."]}, "run_times": {"relaxation_and_ground_state": ["The learned potential PET-MAD, first guess at the structure, which DFT may not use (9 atoms): 11 s on 4 vCPUs (AMD EPYC).", "r²SCAN+U single point (9 atoms, 5×5×5 k-mesh, spin-polarised): 17 s on 4 vCPUs (Intel Xeon Platinum 8488C).", "r²SCAN+U search for the lowest filling of the orbitals, 3 runs (spin-polarised, light settings): from 6 s (18 atoms, 18 k-points) to 44 s (9 atoms, 36 k-points) on 4 vCPUs, summing to 91 s.", "r²SCAN+U single point, 22 runs: from 5 s (9 atoms, 5×5×5 k-mesh, spin-polarised) to 26 s (9 atoms, 432 k-points, spin-polarised) on 4 vCPUs, summing to 4.6 min.", "r²SCAN+U single point, 4 runs (spin-polarised): from 9 s (18 atoms, 64 k-points, light settings) to 32 s (18 atoms, 256 k-points) on 16 vCPUs, summing to 67 s.", "r²SCAN+U relaxation, 2 runs (9 atoms, 5×5×5 k-mesh, spin-polarised, 6 steps): 26 to 35 s each on 4 vCPUs (Intel Xeon).", "r²SCAN+U single point with band energies (18 atoms, 256 k-points, bands at 121 k-points, spin-polarised): 58 s on 4 vCPUs (AMD EPYC 9R45).", "r²SCAN+U single point with band energies, 2 runs (18 atoms, 256 k-points, spin-polarised): 11 s (bands at 33 k-points) and 11 s (bands at 45 k-points) on 16 vCPUs (AMD EPYC).", "Together these used 58 vCPU-minutes."]}}